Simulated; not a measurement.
{"formula": "Zr6Nb2O17", "space_group": "C2", "property": "elastic stiffness", "method": {"name": "r²SCAN, from the stresses under small strains with the atoms relaxed, at 0 K", "program": "dft", "known_error": "In our tests of r²SCAN on semiconductors and insulators without moments, the bulk modulus was typically 6% from the measured one (167 crystals), and the shear modulus 4%, mostly too high (57)."}, "notes": ["The remaining notes are on the crystal's structure and ground state.", "In a wide-gap oxide of Ti, V, Nb, Ta, Mo or W, the gap in r²SCAN is typically 0 to 15% below the measured edge of absorption, by our tests."], "caution": "Some of these results are doubtful; see the notes after them.", "values": {"bulk_modulus_GPa": null, "shear_modulus_GPa": null, "young_modulus_GPa": null, "poisson_ratio": null, "elastically_stable": null, "elastic_constants_GPa": null, "density_g_per_cm3": 6.18}, "structure": {"cell": {"a": 41.522, "b": 5.25, "c": 4.98, "beta": 95.91}, "sites": [["Zr", "2a", 0, 0.0031, 0], ["Zr", "2b", 0, 0.5, 0.5], ["Zr", "4c", 0.0648, 0.1277, 0.5385], ["Zr", "4c", 0.1271, 0.1965, 0.1274], ["Zr", "4c", 0.1275, 0.6921, 0.6042], ["Zr", "4c", 0.1903, 0.619, 0.19], ["Zr", "4c", 0.2484, 0.6994, 0.7353], ["Nb", "4c", 0.0653, 0.6298, 0.0794], ["Nb", "4c", 0.1877, 0.123, 0.652], ["O", "4c", 0.0233, 0.1755, 0.714], ["O", "4c", 0.0261, 0.6708, 0.8329], ["O", "4c", 0.0355, 0.3503, 0.2539], ["O", "4c", 0.0353, 0.8379, 0.3024], ["O", "4c", 0.083, 0.3192, 0.8979], ["O", "4c", 0.0843, 0.8054, 0.782], ["O", "4c", 0.0955, 0.4299, 0.3828], ["O", "4c", 0.0953, 0.9146, 0.2876], ["O", "4c", 0.1412, 0.0484, 0.7807], ["O", "4c", 0.1426, 0.5429, 0.9688], ["O", "4c", 0.1583, 0.3898, 0.4426], ["O", "4c", 0.1586, 0.8987, 0.3482], ["O", "4c", 0.1957, 0.257, 0.0025], ["O", "4c", 0.1969, 0.787, 0.8265], ["O", "4c", 0.2178, 0.3982, 0.5193], ["O", "4c", 0.2192, 0.9241, 0.4155], ["O", "4c", 0.244, 0.5597, 0.1065]], "relaxed_in": "r²SCAN", "starting_structure": "a calculated one from the Materials Project"}, "ground_state": {"method": "r²SCAN", "program": "dft", "energy_above_hull_meV_per_atom": 20, "magnetic_order": "none"}, "notes_on_the_results": {"notes": ["A strain of about 1% moves atoms by up to 0.35 Å, too far for the stresses to be taken as linear in it, so there are no reliable elastic constants. The crystal is very soft along that motion, or unstable. Atoms of the site O4, counting that element's sites in the structure's order, move furthest, one of them roughly along [01−1], under the strain ε₅ = −1.5%, ε₆ = +1.5% (x along a and y in the plane of a and b).", "A linear fit to the stresses all the same gives, in GPa, C₁₁ = 337, C₁₂ = 64.5, C₁₃ = 141, C₂₂ = 275, C₂₃ = 162, C₃₃ = 387, C₄₄ = 123, C₅₅ = 72.7, C₆₆ = −33.0, C₁₅ = −17.2, C₂₅ = −19.1, C₃₅ = −21.4, C₄₆ = −35.6 (atoms relaxed under strains of about 1%, x along a and y in the plane of a and b). By those the crystal would be mechanically unstable, but such a fit can't show that it is. These numbers may be far off, and don't count as results."]}, "run_times": {"this_property": ["r²SCAN relaxation in a fixed cell for the elastic constants, 5 runs (50 atoms, 42 k-points): from 6 s (7 steps) to 10 s (10 steps) on one H100 GPU, summing to 38 s.", "r²SCAN relaxation in a fixed cell for the elastic constants, 2 runs (50 atoms, 42 k-points, 8 steps): 4.4 to 6.8 min each on 4 vCPUs.", "r²SCAN relaxation in a fixed cell for the elastic constants (50 atoms, 42 k-points, 10 steps): 2.0 min on 16 vCPUs (AMD EPYC 9R45).", "Together these used 76 vCPU-minutes and 38 s of an H100."]}}